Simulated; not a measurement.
{"formula": "SrY2Se3", "space_group": "Immm", "property": "Bader charges", "method": {"name": "r²SCAN+rVV10, with Bader's analysis of the density", "program": "our DFT code", "known_error": "In our tests on over 100 crystals, our DFT code's and VASP's mean charges of an element differed by 0.01 e in the median, and by about 0.3 e at most, in perchlorates, where our DFT code's match a calculation with all the electrons."}, "notes": ["Sites are numbered by element in the order of the structure's list, and are given only where an element's atoms differ by 0.05 e or more.", "A Bader charge is not an oxidation state: in a salt it's usually smaller, and in an alloy it also counts how the atoms share the space.", "Our own script averages the atoms' charges, and gives any maximum of the density on a bond between two like atoms of a non-metal or metalloid to those atoms.", "Electrons between the atoms, as in an electride, count as an atom's unless the density has a maximum there."], "caution": "The crystal's structure or ground state is in some doubt; see the notes after the results.", "values": {"mean_charges_e": {"Sr": 1.38, "Y": 1.73, "Se": -1.61}, "charges_of_unlike_sites_e": {"Se1": -1.67, "Se2": -1.59}, "mean_basin_volumes_Å3": {"Sr": 18.1, "Y": 16.6, "Se": 33.7}}, "structure": {"cell": {"a": 4.141, "b": 5.897, "c": 12.478}, "sites": [["Sr", "2a", 0, 0, 0], ["Y", "4i", 0, 0, 0.3386], ["Se", "2d", 0.5, 0, 0.5], ["Se", "4j", 0.5, 0, 0.1768]], "relaxed_in": "r²SCAN+rVV10", "starting_structure": "a calculated one from the Alexandria database"}, "ground_state": {"method": "r²SCAN+rVV10", "program": "our DFT code", "energy_above_hull_meV_per_atom": 42, "magnetic_order": "none"}, "notes_on_the_results": {"notes": ["The remaining notes are on the crystal's structure and ground state.", "Another structure of this formula, one from OQMD in space group P-3m1, lies 34 meV per atom below the crystal."]}, "run_times": {"this_property": ["Our DFT code, r²SCAN+rVV10 single point with Bader charges (6 atoms, 560 k-points): 25 s on 4 vCPUs (AMD EPYC)."]}}